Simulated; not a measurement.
{"material": "amorphous SiO₂/largely crystalline HfO₂ with an oxide layer of U", "family": "dipole layers between amorphous silica and largely crystalline hafnia", "design": {"dopant": "U", "codopant": null, "share": 50}, "added_cations_1e14_per_cm2": {"U": 7.26}, "method": "Learned potentials made this structure. NEP89 quenched the two films, and PET-MAD relaxed them, and then, with every mass set to 25 u, melted the middle of the stack at 5000 K, held it at 3200 K for 4.5 ps, cooled it to 1400 K in 9 ps and then to 100 K, and relaxed it. r²SCAN at 500 eV (PAW, Γ point, dipole correction) then relaxed it for up to 12 steps, towards 0.12 eV/Å. Atoms tagged 0 stayed where the potentials put them, and those tagged 2 moved as one body. The undoped stacks' and crystalline oxides' values were calculated beforehand in the DFT code, with the same PAW files. A threshold shift is the vacuum step of a blank, which is the same stack with a layer of HfO₂, less this stack's.", "check_against_measurements": "This method missed its check: for six elements, differences between mean shifts were 0.32 V off, where 0.25 was allowed and predicting no change gives 0.44. That supports a large change's direction, and not its size. The other quantities are unchecked. No measured shift was compared for U.", "limits": "There is no silicon channel, gate metal or fixed charge, and the layer was put at the interface by hand. The potentials have no explicit long-range electrostatics. PET-MAD's energies favour large dipoles more than r²SCAN's do, so it probably exaggerates differences between layers. The slab's free faces can set its gap. The melt's height is fixed by an assumed volume for each oxide, which the added thickness mostly repeats.", "note": "This is one small glass. Its step scatters from glass to glass by 0.6 to 1.2 V, depending on the layer, so only the mean of many is a prediction. A state's shares are as the DFT code divides it among the atoms, and another division would give other shares.", "zero_of_the_shifts": "The blank only adds HfO₂ to HfO₂, which should shift nothing, yet its vacuum step lies 0.26 ± 0.05 V from that of the stack with no layer, for an unknown cause. So the zero of these shifts is unsure by about that much, and those from the blank were mostly more negative than the measured ones.", "threshold_shift_of_all_cells_V": {"mean": -0.264, "standard_error": 0.067, "cells": 119, "mean_from_the_stack_with_no_layer": -0.005}, "r2SCAN": {"vacuum_step_hafnia_less_silica_eV": -0.839, "slab_gap_eV": 1.401, "highest_filled_state_shares": {"Si": 0.0, "O": 0.95, "Hf": 0.04, "U": 0.0}, "lowest_empty_state_shares": {"Si": 0.0, "O": 0.11, "Hf": 0.0, "U": 0.89}, "threshold_shift_V": -0.94, "largest_force_left_eV_per_angstrom": 0.655, "dopants": {"U": {"effective_coordination_number": 4.56, "oxygen_bond_angstrom": 2.024, "share_of_its_oxygens_on_Si": 0.29, "share_of_its_oxygens_on_Hf": 0.46}}, "Si_O_Si_bridges": 42, "oxygens_on_one_Si": 13, "O_O_bonds": 0}, "structure_from_the_learned_potentials": {"cell_angstrom": [10.5, 10.5, 31.0], "elements": "Si O O Si O O O O O O O O O O Si O O O O Si O Si O Si O O O Si O O Si O Si Si O O O O O Si O O Si Si Si Si Si O O O O O O Si Si O O O Si Si Si Si O O O O O O Si Si O O O O O Hf O O Hf Hf O O O Hf Hf O Hf O Hf O O Hf O O O O O O O O O O Hf Hf O Hf O Hf Hf Hf O O Hf O O O O O O O O Hf O O O O O O Hf O O Hf O Hf Hf O Hf O Hf Hf Hf O O O U O O O U O O O O O O O U O O O O O U O U O O O U U O O U O O O", "tags": "01100000110010110111111101010010011001101110101111100110110000110000011012222112121222122211122222122121112111112111221112112121122211112221212211111111111111111111111111111111", "positions_angstrom": [[5.218, 5.362, 8.207], [3.819, 1.99, 12.54], [10.035, 1.456, 9.842], [4.324, 3.213, 6.318], [1.137, 1.319, 6.134], [6.629, 0.207, 6.337], [0.399, 10.289, 8.288], [4.559, 6.758, 7.648], [1.799, 2.415, 10.677], [1.867, 5.656, 15.763], [2.836, 3.386, 5.676], [2.194, 7.564, 6.864], [0.597, 6.205, 9.942], [7.838, 1.337, 8.454], [0.753, 2.562, 9.467], [8.535, 5.846, 10.151], [4.456, 1.588, 6.447], [8.913, 9.512, 9.463], [5.738, 8.912, 17.09], [7.567, 0.357, 14.05], [5.227, 5.396, 9.804], [4.336, 9.921, 9.656], [3.33, 0.422, 10.39], [6.243, 5.136, 13.151], [0.028, 6.51, 5.716], [4.48, 0.629, 14.826], [10.154, 7.907, 7.869], [0.746, 7.24, 11.19], [5.563, 3.87, 5.442], [4.366, 4.037, 7.741], [8.305, 1.052, 16.843], [4.326, 9.26, 6.496], [7.028, 4.199, 6.144], [9.86, 5.315, 9.341], [9.808, 7.138, 12.056], [3.38, 8.829, 8.86], [7.637, 2.713, 6.352], [5.386, 9.415, 10.789], [4.325, 2.897, 10.198], [1.472, 2.885, 6.413], [0.444, 8.079, 14.961], [7.46, 8.05, 11.234], [6.838, 9.539, 11.516], [0.607, 7.782, 6.546], [7.148, 2.135, 19.407], [0.201, 0.11, 6.667], [8.302, 6.728, 11.49], [5.888, 4.112, 11.93], [7.278, 0.314, 15.718], [7.412, 5.827, 17.303], [3.405, 4.027, 14.359], [1.792, 2.91, 8.004], [9.182, 0.542, 6.356], [4.666, 4.314, 10.882], [8.634, 0.619, 9.69], [9.522, 5.233, 7.765], [7.705, 5.827, 12.744], [1.716, 9.893, 19.93], [10.381, 8.952, 9.101], [7.81, 1.194, 6.852], [5.103, 0.162, 6.888], [3.623, 8.076, 7.435], [10.322, 3.844, 9.707], [7.618, 0.39, 10.96], [5.194, 0.178, 8.496], [0.514, 9.245, 5.832], [6.644, 5.122, 7.439], [0.252, 3.848, 5.94], [9.777, 5.136, 6.178], [3.304, 1.907, 11.009], [6.206, 4.153, 14.43], [8.309, 4.967, 5.456], [1.987, 7.133, 12.187], [5.4, 8.538, 23.733], [5.401, 5.819, 23.549], [1.904, 7.074, 25.13], [1.902, 5.82, 23.549], [7.108, 7.202, 21.795], [8.878, 5.93, 21.412], [5.398, 1.818, 25.122], [3.571, 9.911, 21.8], [3.648, 0.525, 25.487], [3.741, 10.281, 18.322], [7.149, 9.656, 24.019], [0.15, 4.411, 24.036], [1.898, 3.293, 23.74], [3.437, 8.721, 19.89], [7.147, 2.966, 25.556], [8.897, 1.818, 25.125], [8.9, 3.297, 23.743], [0.169, 1.897, 21.61], [1.89, 0.76, 21.388], [7.06, 1.754, 21.065], [7.149, 8.22, 25.552], [1.894, 0.57, 23.535], [8.904, 5.824, 23.555], [8.897, 0.571, 23.536], [1.902, 8.54, 23.732], [0.076, 4.597, 21.898], [0.148, 2.965, 25.558], [5.398, 0.567, 23.535], [3.178, 7.613, 14.792], [3.65, 4.408, 24.029], [0.115, 3.402, 20.172], [0.162, 3.574, 18.091], [5.468, 5.827, 21.406], [3.652, 8.222, 25.551], [2.032, 6.054, 21.444], [1.265, 3.786, 16.496], [8.675, 4.276, 17.757], [7.154, 4.689, 21.874], [5.058, 6.233, 13.263], [5.401, 7.072, 25.131], [8.925, 2.15, 19.737], [3.712, 4.703, 21.928], [6.157, 7.004, 19.478], [7.147, 0.524, 25.491], [3.653, 5.777, 25.504], [7.171, 9.953, 21.948], [1.809, 7.444, 20.001], [7.037, 3.552, 18.674], [3.651, 9.657, 24.015], [5.361, 1.771, 19.438], [5.478, 9.538, 20.049], [7.151, 5.777, 25.509], [7.354, 0.873, 18.195], [8.901, 8.543, 23.741], [1.885, 4.618, 20.036], [8.94, 0.804, 21.394], [5.4, 3.292, 23.737], [0.158, 5.778, 25.512], [1.897, 1.818, 25.123], [0.146, 9.881, 21.924], [5.317, 0.63, 21.326], [7.293, 8.593, 20.409], [4.82, 4.8, 19.575], [0.152, 9.658, 24.017], [0.145, 0.524, 25.492], [8.903, 7.075, 25.137], [0.11, 8.521, 20.355], [7.15, 4.411, 24.034], [3.691, 1.944, 21.408], [3.648, 2.966, 25.552], [0.155, 8.221, 25.551], [4.954, 2.4, 14.31], [9.209, 4.838, 19.712], [0.61, 5.294, 13.588], [1.86, 2.092, 19.715], [3.528, 3.263, 19.613], [1.495, 10.453, 13.612], [6.868, 9.683, 13.143], [9.164, 0.359, 13.943], [6.775, 1.698, 13.611], [8.927, 9.866, 20.019], [3.907, 7.186, 21.262], [1.09, 2.105, 15.531], [5.544, 6.417, 17.717], [9.862, 4.894, 16.05], [3.36, 4.859, 11.687], [8.38, 7.235, 15.085], [0.75, 8.66, 10.405], [4.735, 5.865, 16.195], [2.086, 7.67, 16.43], [5.192, 2.095, 16.65], [0.499, 0.066, 15.105], [9.692, 0.185, 16.728], [1.988, 9.751, 16.353], [3.74, 7.469, 18.193], [2.981, 5.8, 13.542], [9.792, 6.309, 14.506], [0.146, 7.111, 21.79], [8.916, 7.41, 19.94], [5.201, 0.223, 17.115], [2.95, 3.609, 17.699], [8.527, 2.595, 16.591], [0.75, 7.524, 17.677]]}, "structure_after_r2SCAN": {"cell_angstrom": [10.5, 10.5, 31.0], "elements": "Si O O Si O O O O O O O O O O Si O O O O Si O Si O Si O O O Si O O Si O Si Si O O O O O Si O O Si Si Si Si Si O O O O O O Si Si O O O Si Si Si Si O O O O O O Si Si O O O O O Hf O O Hf Hf O O O Hf Hf O Hf O Hf O O Hf O O O O O O O O O O Hf Hf O Hf O Hf Hf Hf O O Hf O O O O O O O O Hf O O O O O O Hf O O Hf O Hf Hf O Hf O Hf Hf Hf O O O U O O O U O O O O O O O U O O O O O U O U O O O U U O O U O O O", "tags": "01100000110010110111111101010010011001101110101111100110110000110000011012222112121222122211122222122121112111112111221112112121122211112221212211111111111111111111111111111111", "positions_angstrom": [[5.218, 5.362, 8.207], [3.691, 2.035, 12.682], [10.048, 1.467, 9.831], [4.324, 3.213, 6.318], [1.137, 1.319, 6.134], [6.629, 0.207, 6.337], [0.399, 10.289, 8.288], [4.559, 6.758, 7.648], [1.879, 2.352, 10.63], [1.567, 6.161, 16.285], [2.836, 3.386, 5.676], [2.194, 7.564, 6.864], [0.71, 6.195, 9.805], [7.838, 1.337, 8.454], [0.796, 2.546, 9.458], [8.638, 5.835, 10.155], [4.456, 1.588, 6.447], [8.92, 9.518, 9.463], [5.936, 8.885, 16.965], [7.401, 0.458, 13.863], [5.17, 5.402, 9.796], [4.388, 9.874, 9.655], [3.509, 0.371, 10.553], [6.417, 5.189, 13.046], [0.028, 6.51, 5.716], [4.358, 0.613, 15.06], [10.154, 7.907, 7.869], [0.934, 7.195, 11.068], [5.563, 3.87, 5.442], [4.366, 4.037, 7.741], [8.313, 1.13, 16.536], [4.326, 9.26, 6.496], [7.028, 4.199, 6.144], [9.936, 5.3, 9.313], [10.025, 7.057, 11.994], [3.38, 8.829, 8.86], [7.637, 2.713, 6.352], [5.499, 9.224, 10.647], [4.446, 2.853, 10.343], [1.472, 2.885, 6.413], [0.413, 8.429, 14.797], [7.653, 8.035, 11.312], [6.884, 9.472, 11.451], [0.607, 7.782, 6.546], [7.183, 2.186, 19.11], [0.201, 0.11, 6.667], [8.48, 6.698, 11.505], [6.243, 4.236, 11.743], [7.258, 0.303, 15.53], [7.32, 5.844, 16.945], [3.124, 4.211, 14.61], [1.792, 2.91, 8.004], [9.182, 0.542, 6.356], [4.862, 4.294, 10.926], [8.644, 0.628, 9.683], [9.522, 5.233, 7.765], [7.957, 5.807, 12.8], [1.804, 9.868, 19.568], [10.381, 8.952, 9.101], [7.81, 1.194, 6.852], [5.103, 0.162, 6.888], [3.623, 8.076, 7.435], [10.397, 3.843, 9.733], [7.612, 0.372, 10.938], [5.194, 0.178, 8.496], [0.514, 9.245, 5.832], [6.644, 5.122, 7.439], [0.252, 3.848, 5.94], [9.777, 5.136, 6.178], [3.36, 1.881, 11.089], [6.032, 4.221, 14.281], [8.309, 4.967, 5.456], [2.235, 7.034, 11.945], [5.416, 8.489, 23.328], [5.418, 5.77, 23.144], [1.92, 7.025, 24.725], [1.919, 5.771, 23.144], [7.123, 7.199, 21.423], [8.885, 5.936, 21.023], [5.414, 1.769, 24.717], [3.624, 9.872, 21.428], [3.664, 0.476, 25.082], [3.69, 10.283, 17.892], [7.165, 9.607, 23.614], [0.167, 4.362, 23.631], [1.914, 3.244, 23.335], [3.478, 8.665, 19.655], [7.163, 2.917, 25.151], [8.913, 1.769, 24.72], [8.916, 3.248, 23.338], [0.187, 1.885, 21.221], [1.885, 0.74, 21.023], [7.058, 1.768, 20.733], [7.165, 8.171, 25.147], [1.91, 0.521, 23.13], [8.92, 5.776, 23.15], [8.913, 0.522, 23.131], [1.918, 8.491, 23.327], [0.127, 4.591, 21.491], [0.164, 2.916, 25.153], [5.414, 0.518, 23.13], [3.046, 7.656, 14.529], [3.666, 4.359, 23.624], [0.125, 3.39, 19.778], [0.16, 3.575, 17.69], [5.508, 5.81, 21.014], [3.668, 8.173, 25.146], [1.973, 6.044, 21.043], [1.322, 3.965, 16.138], [8.639, 4.31, 17.426], [7.151, 4.668, 21.449], [5.367, 6.432, 13.057], [5.417, 7.023, 24.726], [8.932, 2.165, 19.401], [3.728, 4.603, 21.446], [6.086, 7.006, 19.189], [7.163, 0.475, 25.086], [3.67, 5.728, 25.098], [7.172, 9.928, 21.535], [1.858, 7.395, 19.54], [7.04, 3.599, 18.396], [3.667, 9.608, 23.61], [5.371, 1.748, 19.029], [5.483, 9.597, 19.591], [7.167, 5.728, 25.104], [7.41, 0.914, 17.91], [8.917, 8.494, 23.336], [1.87, 4.65, 19.594], [8.974, 0.762, 21.022], [5.417, 3.244, 23.332], [0.174, 5.729, 25.107], [1.913, 1.769, 24.718], [0.158, 9.869, 21.487], [5.344, 0.622, 20.973], [7.295, 8.573, 20.006], [4.789, 4.846, 19.118], [0.168, 9.61, 23.612], [0.162, 0.475, 25.087], [8.919, 7.026, 24.732], [0.106, 8.512, 19.815], [7.166, 4.362, 23.629], [3.712, 1.892, 21.032], [3.664, 2.917, 25.147], [0.171, 8.172, 25.146], [4.737, 2.473, 14.46], [9.232, 4.845, 19.333], [0.967, 5.614, 13.807], [1.891, 2.12, 19.379], [3.522, 3.326, 19.322], [1.337, 10.691, 13.185], [6.761, 9.699, 13.057], [8.984, 0.607, 13.665], [6.445, 1.719, 13.543], [8.915, 9.863, 19.612], [3.871, 7.147, 20.978], [1.023, 2.284, 15.129], [5.507, 6.53, 17.342], [9.784, 4.951, 15.736], [3.676, 4.763, 11.957], [8.475, 7.413, 14.978], [0.793, 8.652, 10.368], [4.685, 6.064, 15.746], [1.877, 8.095, 16.453], [5.408, 2.311, 16.313], [0.397, 0.328, 14.7], [9.734, 0.355, 16.389], [1.973, 9.98, 16.036], [3.769, 7.582, 17.814], [3.314, 6.02, 13.564], [9.927, 6.537, 14.446], [0.158, 7.104, 21.305], [8.875, 7.385, 19.54], [5.306, 0.233, 17.055], [2.938, 3.52, 17.352], [8.442, 2.668, 16.23], [0.342, 8.334, 17.639]]}, "run_times": ["melt and quench of 2 cells with the learned potential PET-MAD, 64 runs (176 atoms): 2,322 to 5,152 s each on 4 vCPUs (AMD EPYC, Intel Xeon).", "r²SCAN relaxation, 127 runs (176 atoms): 468 to 9,899 s each on 16 vCPUs (AMD EPYC, Intel Xeon).", "HSE06 single point, 4 runs (176 atoms): 691 to 1,403 s each on 16 vCPUs (AMD EPYC, Intel Xeon)."]}